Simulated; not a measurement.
{"formula": "Ba4Cu3Au", "space_group": "Pmm2", "property": "electric field gradients and quadrupole couplings", "method": {"name": "r²SCAN", "program": "dft", "known_error": "These runs use's own PAW data, which differ from the ground state's."}, "notes": ["The gradients are for atoms at rest. Vzz is the tensor's principal value of largest size. A coupling is the size of eQVzz/h, for the isotope's tabulated quadrupole moment Q (Stone, IAEA, INDC(NDS)-0833, 2021). A site's number counts its element's sites in the structure's order.", "Spin–orbit coupling is left out, which can move the gradients at and beside Au. In our tests it moved some heavy elements' by next to nothing, and Bi's in Bi₂Se₃ by over half."], "caution": "Some of these results are doubtful; see the notes after them.", "structure": {"cell": {"a": 4.546, "b": 4.555, "c": 12.94}, "sites": [["Ba", "1a", 0, 0, 0], ["Ba", "1b", 0, 0.5, 0.4978], ["Ba", "1c", 0.5, 0, 0.7293], ["Ba", "1d", 0.5, 0.5, 0.2296], ["Cu", "1a", 0, 0, 0.3208], ["Cu", "1b", 0, 0.5, 0.8104], ["Cu", "1c", 0.5, 0, 0.4067], ["Au", "1d", 0.5, 0.5, 0.9218]], "relaxed_in": "r²SCAN", "starting_structure": "a calculated one from the Alexandria database"}, "values": {"sites": {"Ba1": {"Vzz_1e21_V_per_m2": 6.63, "asymmetry": 0.51, "isotope": "137Ba", "quadrupole_coupling_size_MHz": 37.8, "highest_NQR_line_MHz": 19.7}, "Ba2": {"Vzz_1e21_V_per_m2": 3.93, "asymmetry": 0.86, "isotope": "137Ba", "quadrupole_coupling_size_MHz": 22.4, "highest_NQR_line_MHz": 12.5}, "Ba3": {"Vzz_1e21_V_per_m2": -4.58, "asymmetry": 0.9, "isotope": "137Ba", "quadrupole_coupling_size_MHz": 26.2, "highest_NQR_line_MHz": 14.7}, "Ba4": {"Vzz_1e21_V_per_m2": -3.3, "asymmetry": 0.77, "isotope": "137Ba", "quadrupole_coupling_size_MHz": 18.8, "highest_NQR_line_MHz": 10.3}, "Cu1": {"Vzz_1e21_V_per_m2": -3.84, "asymmetry": 0.95, "isotope": "63Cu", "quadrupole_coupling_size_MHz": 20.4, "highest_NQR_line_MHz": 11.6}, "Cu2": {"Vzz_1e21_V_per_m2": 4.11, "asymmetry": 0.51, "isotope": "63Cu", "quadrupole_coupling_size_MHz": 21.9, "highest_NQR_line_MHz": 11.4}, "Cu3": {"Vzz_1e21_V_per_m2": -3.79, "asymmetry": 0.98, "isotope": "63Cu", "quadrupole_coupling_size_MHz": 20.2, "highest_NQR_line_MHz": 11.6}, "Au": {"Vzz_1e21_V_per_m2": 19.9, "asymmetry": 0.16, "Vzz_axis": "along b", "isotope": "197Au", "quadrupole_coupling_size_MHz": 263, "highest_NQR_line_MHz": 132}}}, "ground_state": {"method": "r²SCAN", "program": "dft", "energy_above_hull_meV_per_atom": 50, "magnetic_order": "none"}, "notes_on_the_results": {"notes": ["By Löwdin's projections in the DFT code, Au's d orbitals hold 9.70 electrons, and dxy + dx²−y² − (dxz + dyz)/2 − dz² is +0.01, with z along the axis of Vzz. These counts move charge from anions to cations, so they compare only between sites with like neighbours, and to about 0.03 electron. A positive imbalance makes Vzz more positive, but uneven p orbitals, which aren't counted, often outweigh it.", "The gradient at Au is less sure than the known error says. Those of linear gold(I) were 11 to 38% too small, and those of square-planar gold(III) up to 1.9 mm/s off, most of all where the measured one is near zero.", "At Ba1, Ba2, Ba3, Ba4, Cu1, Cu2 and Cu3, a coarser mesh of k-points may change the gradient by up to a quarter, or by 0.04 × 10²¹ V/m² where it is small.", "Where the asymmetry is near 1, Vzz's sign and axis say little."]}, "run_times": {"this_property": ["r²SCAN single point with electric field gradients (8 atoms, 1,540 k-points): 3.1 min on 4 vCPUs (Intel Xeon).", "r²SCAN single point with electric field gradients on a coarser k-mesh as a check (8 atoms, 672 k-points): 2.2 min on 4 vCPUs (Intel Xeon).", "r²SCAN single point (8 atoms, 336 k-points): 80 s on 4 vCPUs (AMD EPYC).", "Together these used 27 vCPU-minutes."]}}